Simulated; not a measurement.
{"material": "ZrO2 with Sn on 6.25% of the cation sites, as a (001) film at +2% biaxial strain", "series": ["ZrO2 with 2 X on cation sites, in a cell of 32 formula units, as a (001) film at +2% strain: the element X changes", "Fluorite oxides with 2 Sn on cation sites, in a cell of 32 formula units, as a (001) film at +2% strain: the host changes", "ZrO2 with 2 Sn on cation sites, in a cell of 32 formula units, as a (001) film: the strain changes"], "method": "Plane-wave PAW DFT in our DFT code, with static nuclei, in a neutral periodic cell of 32 formula units, Zr30Sn2O64. Structures were searched with the learned potential PET-MAD, which also proposed the steps, and relaxed on r²SCAN+rVV10's forces at the k-point (¼, ¼, ¼). Values in r²SCAN, PBEsol and LDA are each relaxed again in that functional, on its own lattice, and HSE06's are single points on the r²SCAN+rVV10 structures. Energies, gaps and charges are taken on four k-points that include Γ, after a search for lower electronic states, which also tries spin in the main method, and in the others if the gap is narrow. A gap is between the last filled and the first empty level there, a defect's included. The smooth cutoff is centred at 570 eV, or 510 eV in HSE06. The film is a bulk cell with no surfaces, whose plane is held at this strain from the same composition's stress-free polar phase (positive is tensile). It can stretch and shear out of that plane. The polar phase's long axis is a, its polar and spacer layers alternate along b, and its polar axis is c. Space groups are those of the pure oxides. The starting state was tested for a plateau by relaxing its atoms further, towards 0.001 eV/Å, and then its cell if they moved, and any fall of over 0.5 meV per formula unit was kept. The reversed states and any minimum on a route weren't tested so. The cations are in one fixed quasi-random arrangement. Coordinations are Hoppe's effective ones, with their weighted bond lengths. The dopants' and vacancies' sites aren't searched again in the reversed state, so it can differ in energy. Uniform reversal is a climbing elastic band on which the rows of anions along c are held in step, as is the ions' net shift along a and b. The atoms are otherwise free. A barrier is its top over the starting state. That top wasn't tested for a second unstable direction, so a lower way may lie beside it. The polarisation is half the charge that a reversal moves along c, by Berry phases. Those phases, and the images' and the reversed state's energies, are at (¼, ¼, ¼). The steepest slope is the field along c at which the band's own path would run downhill throughout. Nothing is relaxed in a field, so it only estimates the intrinsic coercive field. Real films switch by nuclei and moving walls, at lower fields. The free path holds no atoms, and its barrier depends on the cell's size. It was searched with PET-MAD, on which its way between the saddles rests. The other methods have only the saddle that is highest in the main one.", "known_errors": ["The checks against measurements give mean differences, for r²SCAN+rVV10 unless another method is named. Our marks were set beforehand. A value's is in brackets, and changes between compositions or stresses have to be within 50% of their size, with 80% going the right way.", "The polarisation by the tetragonal route, against spontaneous ones inferred from Y-doped HfO2 films: 12% off on 3 values (mark 20%). This met our marks.", "That polarisation, against √3 times the remanent one of (111) HfO2 films with Ce, Y or Zr: 2.1 times as large on 5 values (mark 20%); the changes are 46% off; 2 of 2 go the right way. This missed our marks. A remanent value counts only the part of a film that is polar and switches.", "The steepest slope of a uniform reversal's energy against its polarisation, on the route where it's least, against the coercive fields along c of (111) HfO2 films with Ce, Y or Zr: 7.7 times as large on 5 values (mark 50%). This missed our marks. Films switch by nuclei and moving walls.", "Barriers have no measured values. Other dopants weren't checked, nor the effects of vacancies or strain.", "VASP's r²SCAN+rVV10 differs by 4% on 22 barriers (of 74 meV per formula unit on average).", "In undoped crystals, on 24 barriers (of 106 meV per formula unit on average), the differences from the RPA are 5% for r²SCAN+rVV10, 7% for r²SCAN, 5% for PBEsol, 9% for LDA and 12% for HSE06.", "The free path is searched twice, the second time harder, and the lower sound one is kept. ", "Our DFT code warns that the Berry phases' mesh is coarse, but 2×2×4 k-points changed 15 polarisations by 0.3% at most.", "Another quasi-random arrangement of the dopants changed 48 uniform barriers by 11% on average, and 37 meV per formula unit at most."], "doubts": ["Some of these results are doubtful; see the notes after them."], "starting_state": {"r²SCAN+rVV10": {"a_b_c_A": [5.381, 5.158, 5.035], "angles_deg": [90.4, 90.0, 90.0], "volume_per_cation_site_A3": 34.93, "by_element": {"Sn": {"coordination": 5.9, "bond_A": 2.091, "bader_charge_e": 2.57}, "Zr": {"coordination": 6.5, "bond_A": 2.152, "bader_charge_e": 2.69}, "O": {"coordination": 3.3, "bond_A": 2.149, "bader_charge_e": -1.34}}, "mean_anion_shifts_from_fluorite_A": {"tetragonal_along_a": 0.393, "polar_along_c": 0.241, "antipolar_along_c": 0.26}, "mean_stress_in_the_plane_GPa": 7.2}, "gap_eV": {"r²SCAN+rVV10": 4.23, "HSE06": 5.32}}, "uniform_reversal": {"by the tetragonal structure": {"motion": "The threefold oxygens go back through their fluorite sites, and the same layers end polar.", "barrier_meV_per_formula_unit": {"r²SCAN+rVV10": 37.4, "LDA": 39.4, "HSE06": 38.4}, "polarisation_uC_per_cm2": {"r²SCAN+rVV10": 41.5, "r²SCAN": 37.7, "PBEsol": 42.9, "LDA": 47.2}, "steepest_slope_as_a_field_there_and_back_MV_per_cm": {"r²SCAN+rVV10": [8.1, 8.4], "LDA": [8.9, 9.1]}, "reversed_state's_energy_meV_per_formula_unit": {"r²SCAN+rVV10": 2.0, "r²SCAN": 2.4, "PBEsol": 1.8, "LDA": 1.4}, "no_field": "In r²SCAN and PBEsol the band takes another way, or is too irregular for one.", "r²SCAN+rVV10": {"tetragonal_minimum": "none, so the band may pass by other structures", "anions'_mean_travel_against_the_cations_A": 0.485, "effective_charge_of_an_anion_over_that_travel_e": -1.87, "images": {"charge_switched_uC_per_cm2": [0.0, 6.6, 13.4, 20.9, 29.2, 38.7, 46.4, 46.5, 52.1, 62.0, 69.5, 76.4, 83.1], "energy_meV_per_formula_unit": [0.0, 5.2, 16.6, 27.8, 33.4, 34.4, 37.6, 37.6, 37.4, 30.9, 19.0, 7.2, 2.0], "largest_force_left_eV_per_A": 0.05}}, "top": {"r²SCAN+rVV10": {"a_b_c_A": [5.381, 5.158, 5.044], "angles_deg": [89.5, 88.8, 90.0], "volume_per_cation_site_A3": 34.99, "by_element": {"Sn": {"coordination": 5.2, "bond_A": 2.062, "bader_charge_e": 2.56}, "Zr": {"coordination": 5.8, "bond_A": 2.131, "bader_charge_e": 2.69}, "O": {"coordination": 2.9, "bond_A": 2.127, "bader_charge_e": -1.34}}, "mean_anion_shifts_from_fluorite_A": {"tetragonal_along_a": 0.35, "polar_along_c": -0.028, "antipolar_along_c": -0.066}, "mean_stress_in_the_plane_GPa": 6.7}, "gap_eV": {"r²SCAN+rVV10": 4.47, "HSE06": 5.54}}}, "with the layers changing roles": {"motion": "The spacer layers turn polar as the polar ones turn into spacers. Halfway is the Pbcn structure, or the tetragonal one where the antipolar shift vanishes.", "barrier_meV_per_formula_unit": {"r²SCAN+rVV10": 12.4, "r²SCAN": 7.0, "PBEsol": 10.8, "LDA": 18.2, "HSE06": 3.9}, "HSE06_along_the_band": {"about": "The r²SCAN+rVV10 top is image 3, where the start is 0. HSE06 was run on each inner image whose r²SCAN+rVV10 energy over the start is positive and exceeds 80% of HSE06's at that top, and its highest counts as its top. Its own path wasn't relaxed.", "energy_by_image_meV_per_formula_unit": {"1": 0.4, "2": 3.1, "3": 3.0, "4": -1.7, "5": -6.2, "6": -11.0, "16": -13.0, "17": -5.5, "18": 2.7, "19": 2.3, "20": 3.1, "21": 3.9, "22": 1.1}}, "polarisation_uC_per_cm2": {"r²SCAN+rVV10": 41.3, "r²SCAN": 37.6, "PBEsol": 42.6, "LDA": 46.9}, "steepest_slope_as_a_field_there_and_back_MV_per_cm": {"r²SCAN+rVV10": [23.1, 22.4], "r²SCAN": [23.8, 29.7], "PBEsol": [26.0, 24.9], "LDA": [27.9, 27.0]}, "reversed_state's_energy_meV_per_formula_unit": {"r²SCAN+rVV10": 0.0, "r²SCAN": 0.0, "PBEsol": 0.0, "LDA": 0.0}, "antipolar_shift_near_halfway_A": {"r²SCAN+rVV10": 0.26, "r²SCAN": 0.28, "PBEsol": 0.26, "LDA": 0.26}, "r²SCAN+rVV10": {"note": "A structure on the way lies below both polar states, so they're only metastable against it.", "anions'_mean_travel_against_the_cations_A": 0.482, "effective_charge_of_an_anion_over_that_travel_e": -1.87, "images": {"charge_switched_uC_per_cm2": [0.0, 2.3, 5.6, 9.6, 12.7, 14.8, 21.0, 26.7, 30.9, 34.9, 38.0, 40.0, 42.4, 44.3, 47.9, 53.0, 60.0, 68.3, 72.8, 72.4, 73.3, 76.6, 79.9, 82.6], "energy_meV_per_formula_unit": [0.0, 2.6, 8.8, 12.5, 9.9, 5.1, 6.4, 1.6, -9.7, -25.8, -40.2, -49.8, -50.9, -41.8, -24.6, -5.2, 6.1, 5.6, 12.5, 12.3, 12.5, 10.0, 3.8, 0.0], "largest_force_left_eV_per_A": 0.04}}, "top": {"r²SCAN+rVV10": {"a_b_c_A": [5.381, 5.158, 5.064], "angles_deg": [90.4, 92.4, 90.0], "volume_per_cation_site_A3": 35.1, "by_element": {"Sn": {"coordination": 5.9, "bond_A": 2.084, "bader_charge_e": 2.58}, "Zr": {"coordination": 6.3, "bond_A": 2.138, "bader_charge_e": 2.69}, "O": {"coordination": 3.2, "bond_A": 2.136, "bader_charge_e": -1.34}}, "mean_anion_shifts_from_fluorite_A": {"tetragonal_along_a": 0.406, "polar_along_c": 0.188, "antipolar_along_c": 0.259}, "mean_stress_in_the_plane_GPa": 5.0}, "gap_eV": {"r²SCAN+rVV10": 4.33, "HSE06": 5.42}}}, "across the cation planes": {"motion": "The threefold oxygens go on through a plane of cations, by the Pbcm structure. That moves charge the opposite way to the other two routes.", "barrier_meV_per_formula_unit": {"r²SCAN+rVV10": 145.1, "r²SCAN": 168.9, "PBEsol": 146.7, "LDA": 130.5, "HSE06": 192.9}, "polarisation_uC_per_cm2": {"r²SCAN+rVV10": 74.1, "r²SCAN": 77.1, "PBEsol": 73.3, "LDA": 70.8}, "steepest_slope_as_a_field_there_and_back_MV_per_cm": {"r²SCAN+rVV10": [13.4, 13.4], "r²SCAN": [14.7, 14.7], "PBEsol": [13.9, 13.9], "LDA": [13.3, 13.3]}, "reversed_state's_energy_meV_per_formula_unit": {"r²SCAN+rVV10": 0.3, "r²SCAN": 0.3, "PBEsol": 0.3, "LDA": 0.3}, "r²SCAN+rVV10": {"anions'_mean_travel_against_the_cations_A": 0.776, "effective_charge_of_an_anion_over_that_travel_e": -2.08, "images": {"charge_switched_uC_per_cm2": [0.0, 8.9, 20.2, 36.0, 54.5, 74.2, 93.8, 112.3, 128.0, 139.5, 148.3], "energy_meV_per_formula_unit": [0.0, 8.2, 35.4, 81.1, 126.1, 145.1, 126.2, 81.4, 35.8, 8.4, 0.3], "largest_force_left_eV_per_A": 0.03}}, "top": {"r²SCAN+rVV10": {"a_b_c_A": [5.381, 5.158, 4.854], "volume_per_cation_site_A3": 33.68, "by_element": {"Sn": {"coordination": 6.0, "bond_A": 2.11, "bader_charge_e": 2.56}, "Zr": {"coordination": 6.4, "bond_A": 2.163, "bader_charge_e": 2.68}, "O": {"coordination": 3.2, "bond_A": 2.147, "bader_charge_e": -1.34}}, "mean_anion_shifts_from_fluorite_A": {"tetragonal_along_a": 0.372, "polar_along_c": 0.607, "antipolar_along_c": 0.607}, "mean_stress_in_the_plane_GPa": 9.9}, "gap_eV": {"r²SCAN+rVV10": 3.82, "HSE06": 4.92}}}}, "easiest_uniform_route": {"r²SCAN+rVV10": "with the layers changing roles", "LDA": "with the layers changing roles", "HSE06": "with the layers changing roles"}, "lowest_free_path_found": {"search": "PET-MAD relaxed 14 paths, towards 3 reversed states. The one that was kept, by its r²SCAN+rVV10 top, began as the route with the layers changing roles, taken as a moving front. It has 2 high summits in PET-MAD, of which r²SCAN+rVV10 refined 2.", "barrier_meV_per_formula_unit": {"r²SCAN+rVV10": 11.6, "r²SCAN": 6.2, "PBEsol": 10.1, "LDA": 17.0, "HSE06": 2.2}, "note": "Its rows of oxygen are in step at its top, as at a saddle of uniform reversal, though a single atom can lead the motion there.", "PET-MAD": {"deepest_well_on_the_way_under_both_polar_states_meV_per_formula_unit": 60}, "r²SCAN+rVV10": {"barrier_eV_per_cell": 0.37, "rows_of_oxygen_at_the_top": {"under a fifth of the way": 15, "on their way": 1, "over four fifths of the way": 0}}, "top": {"r²SCAN+rVV10": {"a_b_c_A": [5.381, 5.158, 5.063], "angles_deg": [90.4, 92.3, 90.0], "volume_per_cation_site_A3": 35.1, "by_element": {"Sn": {"coordination": 5.9, "bond_A": 2.083, "bader_charge_e": 2.58}, "Zr": {"coordination": 6.3, "bond_A": 2.139, "bader_charge_e": 2.69}, "O": {"coordination": 3.2, "bond_A": 2.137, "bader_charge_e": -1.34}}, "mean_anion_shifts_from_fluorite_A": {"tetragonal_along_a": 0.407, "polar_along_c": 0.189, "antipolar_along_c": 0.261}, "mean_stress_in_the_plane_GPa": 5.0}, "gap_eV": {"r²SCAN+rVV10": 4.34, "HSE06": 5.43}}}, "changes": {"from": "ZrO2 with Sn on 6.25% of the cation sites, as a (001) film at 0% biaxial strain", "the barrier to uniform reversal by the tetragonal structure, in meV per formula unit": {"r²SCAN+rVV10": -5.6, "LDA": 1.1, "HSE06": -2.5, "methods_agree_on_the_sign": "too close to tell among these, but there is no value in r²SCAN and PBEsol"}, "the barrier to uniform reversal with the layers changing roles, in meV per formula unit": "Not compared, as the two cases' bands pass by different structures halfway.", "the barrier to uniform reversal across the cation planes, in meV per formula unit": {"r²SCAN+rVV10": 13.2, "r²SCAN": 22.0, "PBEsol": 9.8, "LDA": -1.4, "HSE06": 25.1, "methods_agree_on_the_sign": "too close to tell"}, "the barrier on the lowest free path found, in meV per formula unit": {"r²SCAN+rVV10": -23.4, "r²SCAN": -26.8, "PBEsol": -24.9, "LDA": -17.1, "HSE06": -29.2, "methods_agree_on_the_sign": "yes", "note": "The two paths differ in kind, as only one has its rows in step at its top."}, "the polarisation that reverses by the tetragonal structure, in μC/cm²": {"r²SCAN+rVV10": -10.2, "r²SCAN": -10.9, "PBEsol": -9.5, "LDA": -7.7, "methods_agree_on_the_sign": "yes"}, "the polarisation that reverses across the cation planes, in μC/cm²": {"r²SCAN+rVV10": 5.5, "r²SCAN": 6.1, "PBEsol": 5.0, "LDA": 3.1, "methods_agree_on_the_sign": "yes"}}, "r²SCAN+rVV10_structure_at_the_top_with_the_layers_changing_roles": {"cell_A": [[10.762, 0.0, 0.0], [0.0, 10.316, 0.0], [-0.418, -0.073, 10.119]], "fractional_positions": {"Sn": "0.0187 0.0060 0.0022; 0.2250 0.4910 0.2662", "Zr": "0.0217 0.0129 0.5050; 0.9829 0.2391 0.2476; 0.9842 0.2568 0.7639; 0.0202 0.5141 0.0033; 0.0085 0.5077 0.4997; 0.9851 0.7592 0.2672; 0.9836 0.7450 0.7503; 0.2349 0.0074 0.2511; 0.2372 0.9917 0.7634; 0.2609 0.2447 0.9993; 0.2714 0.2360 0.5052; 0.2318 0.5076 0.7483; 0.2726 0.7376 0.0046; 0.2614 0.7377 0.4943; 0.5088 0.0113 0.9958; 0.5200 0.0117 0.5047; 0.4847 0.2449 0.2508; 0.4851 0.2598 0.7628; 0.5220 0.5140 0.0031; 0.5115 0.5068 0.4939; 0.4892 0.7587 0.2629; 0.4820 0.7415 0.7468; 0.7309 0.0081 0.2472; 0.7348 0.9917 0.7650; 0.7596 0.2415 0.9932; 0.7699 0.2361 0.5033; 0.7380 0.4906 0.2626; 0.7335 0.5094 0.7487; 0.7704 0.7403 0.0059; 0.7598 0.7410 0.4972", "O": "0.1379 0.1392 0.1239; 0.1126 0.1426 0.3758; 0.1662 0.1202 0.6229; 0.1033 0.1343 0.8744; 0.0651 0.4011 0.1765; 0.1773 0.4019 0.4355; 0.0649 0.4066 0.6700; 0.1699 0.3982 0.9131; 0.1735 0.6146 0.1204; 0.1075 0.6339 0.3735; 0.1364 0.6421 0.6253; 0.1107 0.6447 0.8785; 0.0662 0.9051 0.1715; 0.1694 0.8955 0.4131; 0.0662 0.9039 0.6771; 0.1749 0.9020 0.9318; 0.3877 0.1138 0.1239; 0.3626 0.1037 0.3771; 0.4151 0.1282 0.6234; 0.3550 0.1174 0.8732; 0.3162 0.3475 0.1744; 0.4262 0.3439 0.4200; 0.3168 0.3486 0.6761; 0.4231 0.3511 0.9305; 0.4252 0.6427 0.1115; 0.3571 0.6063 0.3628; 0.3869 0.6094 0.6173; 0.3609 0.6088 0.8710; 0.3176 0.8499 0.1765; 0.4230 0.8439 0.4314; 0.3145 0.8424 0.6668; 0.4177 0.8562 0.9088; 0.6381 0.1419 0.1222; 0.6119 0.1403 0.3747; 0.6659 0.1185 0.6201; 0.6043 0.1368 0.8718; 0.5670 0.4036 0.1756; 0.6750 0.4000 0.4284; 0.5660 0.4077 0.6686; 0.6700 0.3992 0.9116; 0.6712 0.6176 0.1201; 0.6088 0.6350 0.3712; 0.6370 0.6401 0.6222; 0.6111 0.6448 0.8748; 0.5649 0.9082 0.1672; 0.6680 0.8957 0.4109; 0.5659 0.9007 0.6746; 0.6725 0.9033 0.9323; 0.8898 0.1067 0.1135; 0.8618 0.1077 0.3700; 0.9166 0.1330 0.6161; 0.8505 0.1236 0.8620; 0.8170 0.3398 0.1690; 0.9214 0.3515 0.4125; 0.8163 0.3506 0.6728; 0.9223 0.3534 0.9291; 0.9197 0.6327 0.1222; 0.8583 0.6135 0.3739; 0.8872 0.6104 0.6250; 0.8615 0.6130 0.8763; 0.8161 0.8469 0.1801; 0.9230 0.8490 0.4347; 0.8153 0.8428 0.6708; 0.9184 0.8609 0.9143"}}, "notes_on_the_results": {"doubts": ["In r²SCAN the band by the tetragonal structure falls into another phase, and has its top between two forms of that, so its top (31.8 meV per formula unit) isn't counted as this route's barrier.", "In PBEsol the band by the tetragonal structure falls into another phase, and has its top between two forms of that, so its top (31.4 meV per formula unit) isn't counted as this route's barrier.", "In r²SCAN+rVV10 the band by the tetragonal structure turns sharply at its highest image, which thus wasn't climbing when the band ended. So that barrier is only that image's height, and may be no saddle's.", "In r²SCAN+rVV10 the band with the layers changing roles passes through a structure 51 meV per formula unit below both polar states. The barrier that is given counts from the start, and the climb out of that structure is larger.", "In PET-MAD the free path passes through a structure 60 meV per formula unit below both polar states. The barrier that is given counts from the start, and the climb out of that structure is larger.", "On the free path HSE06 has only a point at the r²SCAN+rVV10 top, and is much lower there. Its own top may lie elsewhere on that path and be higher."]}, "run_times": ["tighter r²SCAN+rVV10 relaxations of the phases in our DFT code, 5 runs (96 atoms): 50 to 88 s each on 8 vCPUs (AMD EPYC, AMD EPYC 9755).", "one route's r²SCAN+rVV10 relaxations and elastic bands in our DFT code, with starts and steps from PET-MAD, 3 runs (96 atoms): 597 to 2,875 s each on 8 vCPUs (AMD EPYC 9755).", "a search for paths with PET-MAD, and its r²SCAN+rVV10 saddles in our DFT code, 2 runs (96 atoms): 795 to 1,410 s each on 16 vCPUs (AMD EPYC 9755).", "r²SCAN+rVV10 single points in our DFT code, with a search for lower electronic states and Bader charges (96 atoms): 2,103 s on 8 vCPUs (AMD EPYC 9755).", "the phases, bands and saddle relaxed again in r²SCAN, in our DFT code, with steps from PET-MAD (96 atoms): 5,082 s on 8 vCPUs (AMD EPYC 9755).", "tighter r²SCAN relaxations of the phases in our DFT code (96 atoms): 223 s on 8 vCPUs (AMD EPYC 9755).", "r²SCAN single points in our DFT code, with a search for lower electronic states (96 atoms): 773 s on 8 vCPUs (AMD EPYC 9755).", "the phases, bands and saddle relaxed again in PBEsol, in our DFT code, with steps from PET-MAD (96 atoms): 3,640 s on 8 vCPUs (AMD EPYC 9755).", "tighter PBEsol relaxations of the phases in our DFT code (96 atoms): 167 s on 8 vCPUs (AMD EPYC 9755).", "PBEsol single points in our DFT code, with a search for lower electronic states (96 atoms): 162 s on 8 vCPUs (AMD EPYC 9755).", "the phases, bands and saddle relaxed again in LDA, in our DFT code, with steps from PET-MAD (96 atoms): 3,224 s on 8 vCPUs (AMD EPYC 9755).", "tighter LDA relaxations of the phases in our DFT code (96 atoms): 121 s on 8 vCPUs (AMD EPYC 9755).", "LDA single points in our DFT code, with a search for lower electronic states (96 atoms): 150 s on 8 vCPUs (AMD EPYC 9755).", "HSE06 single points in our DFT code, with a search for lower electronic states, 2 runs (96 atoms): 54 to 90 s each on one H100.", "r²SCAN+rVV10 single points in our DFT code, with a search for lower electronic states and Berry phases (96 atoms): 2,453 s on 8 vCPUs (AMD EPYC 9755).", "r²SCAN single points in our DFT code, with a search for lower electronic states and Berry phases (96 atoms): 3,425 s on 8 vCPUs (AMD EPYC 9755).", "PBEsol single points in our DFT code, with a search for lower electronic states and Berry phases (96 atoms): 954 s on 8 vCPUs (AMD EPYC 9755).", "LDA single points in our DFT code, with a search for lower electronic states and Berry phases (96 atoms): 1,035 s on 8 vCPUs (AMD EPYC 9755)."]}